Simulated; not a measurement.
{"formula": "CsLu7S11", "space_group": "Cmce", "property": "the gap and the moments in a hybrid functional", "method": {"name": "a hybrid functional, starting from the crystal as relaxed in r²SCAN+rVV10", "program": "dft", "settings": {"hybrid": "r2SCANh"}, "run_in": "r²SCANh", "as_run": ["The DFT code calculated the crystal as relaxed in r²SCAN+rVV10, with no atom moved, in r²SCANh, which has 10% exact exchange at every range, with the rest of exchange and correlation from r²SCAN."], "in_general": "Bands and any moments are made self-consistent in the hybrid from the ground state's magnetic order, with atoms held and without spin–orbit coupling. The less a crystal screens, the more exact exchange it needs. In our tests against 125 nonmagnetic solids' measured gaps, HSE06 was mostly nearer where PBE0 gave under 5 eV, which averaged 0.5 too wide. PBE0 was nearer above. Beyond 6.5 eV both fell short. The DFT code gives the levels and the moments, and our own scripts find the band edges among them."}, "notes": ["The DFT code calculated the crystal as relaxed in r²SCAN+rVV10, with no atom moved, in r²SCANh, which has 10% exact exchange at every range, with the rest of exchange and correlation from r²SCAN."], "values": {"band_gap_by_r²SCANh_in_eV": 2.8}, "structure": {"cell": {"a": 15.157, "b": 13.294, "c": 18.701}, "sites": [["Cs", "8f", 0, 0.0884, 0.0921], ["Lu", "8c", 0.25, 0.25, 0], ["Lu", "8d", 0.3764, 0, 0], ["Lu", "8f", 0, 0.0964, 0.6755], ["Lu", "16g", 0.127, 0.1742, 0.3269], ["Lu", "16g", 0.2434, 0.0797, 0.8409], ["S", "8e", 0.25, 0.2628, 0.25], ["S", "8f", 0, 0.0742, 0.4097], ["S", "8f", 0, 0.2377, 0.2464], ["S", "16g", 0.1263, 0.1612, 0.5824], ["S", "16g", 0.1277, 0.1727, 0.9166], ["S", "16g", 0.1294, 0.002, 0.7453], ["S", "16g", 0.2447, 0.0861, 0.4175]], "relaxed_in": "r²SCAN+rVV10", "starting_structure": "a measured one from the Crystallography Open Database"}, "notes_on_the_results": {"notes": ["Band gap (r²SCANh): 2.80 eV, indirect, from Γ to the zone-boundary point k = (1, 0, 0). The least direct gap is 2.89 eV, at the zone-boundary point k = (1, 0, 0). r²SCAN+rVV10's own gap is 2.16 eV, and its least direct gap is 2.25 eV. Here k is in the reciprocal axes of the conventional cell."]}, "run_times": {"this_calculation": ["r²SCANh single point (76 atoms, 4 k-points): 84 s on 32 vCPUs (Intel Xeon)."]}}